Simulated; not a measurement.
{"formula": "PaTc2Al", "space_group": "P4/mmm", "property": "Bader charges", "method": {"name": "r²SCAN, with Bader's analysis of the density", "program": "our DFT code", "known_error": "In our tests on over 100 crystals, our DFT code's and VASP's mean charges of an element differed by 0.01 e in the median, and by about 0.3 e at most, in perchlorates, where our DFT code's match a calculation with all the electrons."}, "notes": ["A Bader charge is not an oxidation state: in a salt it's usually smaller, and in an alloy it also counts how the atoms share the space.", "Our own script averages the atoms' charges, and gives any maximum of the density on a bond between two like atoms of a non-metal or metalloid to those atoms.", "Electrons between the atoms, as in an electride, count as an atom's unless the density has a maximum there.", "The values leave out spin–orbit coupling.", "The remaining notes are on the crystal's structure and ground state.", "Few compounds of Pa have been made, so a missing competing phase is likelier than usual.", "DFT can miss strong correlation in the 5f bands of protactinium, so the real states at the Fermi level may be quite different."], "values": {"mean_charges_e": {"Pa": 1.03, "Tc": -1.06, "Al": 1.1}, "mean_basin_volumes_Å3": {"Pa": 18.4, "Tc": 19.8, "Al": 9.8}}, "structure": {"cell": {"a": 4.489, "c": 3.363}, "sites": [["Pa", "1a", 0, 0, 0], ["Tc", "2e", 0, 0.5, 0.5], ["Al", "1c", 0.5, 0.5, 0]], "relaxed_in": "r²SCAN", "starting_structure": "a calculated one from the Open Quantum Materials Database"}, "ground_state": {"method": "r²SCAN", "program": "our DFT code", "energy_above_hull_meV_per_atom": 11, "magnetic_order": "none"}, "run_times": {"this_property": ["Our DFT code, r²SCAN single point with Bader charges (4 atoms, 3,146 k-points): 55 s on 4 vCPUs (Intel Xeon)."]}}